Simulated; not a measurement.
{"formula": "MgZr4C3", "space_group": "R-3m", "property": "orbital make-up of the electronic states", "method": {"name": "r²SCAN, with Löwdin's projections of the states", "program": "our DFT code", "known_error": "In our tests on 61 crystals, our DFT code and VASP agreed within 0.05 eV on a centre and 1 point on a share nine times in ten, but another choice of orbitals often changes a share by 10 to 60% of itself, and typically moves a centre by 0.1 eV, or by 0.3 for an early metal's d and 0.7 for a metal's p."}, "notes": ["Our DFT code projects the states on free atoms' orbitals, made orthogonal by Löwdin's method, and our own script averages over energy, so counts and shares are approximate.", "A shell's centre is the mean energy of the middle 80% of its filled states, over all its element's atoms, and its marks are the means around their 10% and 90% points. Its count includes its share of the bonds, so a formally empty shell has one too.", "Energies are from the Fermi level, and states are counted down to −17 eV. A shell may have gaps between its marks, so its centre is a mean and needn't be a level. Weight in a distant band can pull a mark far out, and the centre too.", "Densities of states are of both spins, and are converged to about 5%, except beside narrow peaks and in dips. Those at the Fermi level are averaged over about 0.1 eV, so beside a steep edge they take in its tail.", "The rest of the states lies in shells that aren't named, such as most elements' outer s, or in no orbital, as between the atoms. Most metals' empty p shells aren't projected on, so their neighbours' counts and shares take in part of that weight."], "structure": {"cell": {"a": 3.342, "c": 39.792}, "sites": [["Mg", "3a", 0, 0, 0], ["Zr", "6c", 0, 0, 0.1338], ["Zr", "6c", 0, 0, 0.4011], ["C", "3b", 0, 0, 0.5], ["C", "6c", 0, 0, 0.2367]], "relaxed_in": "r²SCAN", "starting_structure": "a calculated one, made by putting other elements into a structure from the Materials Project or the Crystallography Open Database and relaxing it with the learned potential PET-OMat"}, "values": {"filled_shells": {"Zr 4d": {"electrons_per_atom": 2.9, "centre_eV": null, "lower_mark_eV": null, "upper_mark_eV": -0.6}, "C 2p": {"electrons_per_atom": 3.3, "centre_eV": -3.05, "lower_mark_eV": -4.5, "upper_mark_eV": -1.9}}, "states_at_the_fermi_level_per_eV_per_atom": 0.3, "mean_states_per_eV_per_atom_in_ranges_from_the_fermi_level": {"−1.5 to 0 eV": 0.35, "−0.3 to 0 eV": 0.2, "0 to 0.3 eV": 0.43, "0 to 1.5 eV": 0.4}, "shares_at_the_fermi_level_percent": {"Zr 4d": 73, "C 2p": 7, "the rest": 19}, "states_at_the_fermi_level_per_eV_per_atom_of_its_element": {"Zr 4d": 0.43, "C 2p": 0.058}}, "ground_state": {"method": "r²SCAN", "program": "our DFT code", "energy_above_hull_meV_per_atom": 16, "magnetic_order": "none"}, "notes_on_the_results": {"notes": ["Part of Zr 4d lies far down, among the s bands, which pull its lower mark down to −8.0 eV, and can pull its centre too, which comes out at −2.82 eV, so neither is given as a value.", "Within 1.5 eV of the Fermi level the density of states, per eV and atom and averaged over about 0.1 eV, is highest (0.67) at the upper end of that range. Within 1.5 eV of the Fermi level it is lowest (0.19) at −1.45 eV."]}, "run_times": {"this_property": ["Our DFT code, r²SCAN single point with density of states (8 atoms, 12×12×12 k-mesh, 23×23×23 k-mesh for the density of states): 34 s on 16 vCPUs (AMD EPYC)."]}}